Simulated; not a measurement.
{"formula": "Li2Sr2PuN4", "space_group": "C2/m", "property": "effective masses", "method": {"name": "r²SCAN without spin–orbit coupling or phonons, as the bare bands' conductivity masses, averaged over each edge's carriers at 300 K", "program": "The DFT code and BoltzTraP2 26.3.1", "known_error": "We have no test on magnets or on f bands, whose masses depend strongly on the functional."}, "notes": ["A carrier's mass is the harmonic mean over directions.", "The distance to the next band is the least at one k-point, among the states within 0.1 eV of the edge.", "The moments are held in their order, which a real crystal may have lost at 300 K. Another order, even of nearly the same energy, can halve or double a heavy mass.", "Values are capped at 50 mₑ. A heavier mass is only rough, and the interpolation's noise can make it far too light.", "In reality an actinide's 5f bands are much changed by spin–orbit coupling and by correlation, which are left out, so the figures for any edge that is made of them are only a rough guide.", "The remaining notes are on the crystal's structure and ground state.", "A partly filled 5f shell has several states in r²SCAN, and a calculation can end in one that is up to 0.1 eV per atom above the lowest, with another gap and another ranking of the magnetic orders.", "r²SCAN puts the filled 5f levels of plutonium too high and the empty ones too low, so the real gap may be much wider than r²SCAN's.", "r²SCAN can choose the wrong magnetic order, or give one to a crystal that really has none."], "caution": "Some of these results are doubtful; see the notes after them.", "values": {"electron_mass_mₑ": 1.2, "electron_masses_by_direction_mₑ": {"along b": 0.4, "at 3° from the normal to the ab plane": "over 50", "at 3° from a": "over 50"}, "electron_density_of_states_mass_mₑ": 6.3, "effective_density_of_conduction_states_at_300_K_per_cm3": 4e+20, "distance_to_the_next_conduction_band_of_its_spin_eV": 0.32, "hole_mass_mₑ": 1.2, "hole_masses_by_direction_mₑ": {"along b": 0.4, "at 27° from [101]": 44, "at 11° from [10−1]": "over 50"}, "hole_density_of_states_mass_mₑ": 7.1, "effective_density_of_valence_states_at_300_K_per_cm3": 4.8e+20, "distance_to_the_next_valence_band_of_its_spin_eV": 0.52}, "structure": {"cell": {"a": 12.129, "b": 3.457, "c": 6.181, "beta": 112.63}, "sites": [["Li", "4i", 0.32, 0, 0.0125], ["Sr", "4i", 0.1401, 0, 0.5727], ["Pu", "2a", 0, 0, 0], ["N", "4i", 0.1878, 0, 0.1671], ["N", "4i", 0.4854, 0, 0.2291]], "relaxed_in": "r²SCAN", "starting_structure": "a calculated one from the Alexandria database"}, "ground_state": {"method": "r²SCAN", "program": "dft", "energy_above_hull_meV_per_atom": 52, "magnetic_order": "antiferromagnetic"}, "notes_on_the_results": {"notes": ["Electrons: 0.40 mₑ along b, 52 at 3° from the normal to the ab plane and 92 at 3° from a, with a harmonic mean of 1.17. Their density-of-states mass, with all bands and valleys, is 6.28 mₑ. At the edge's own wavevector, the next band of its spin lies 0.45 eV higher. Among the states within 0.1 eV of the edge, that vertical distance falls to about 0.32 eV.", "Holes: 0.40 mₑ along b, 43.5 at 27° from [101] and 590 at 11° from [10−1], with a harmonic mean of 1.19. Their density-of-states mass, with all bands and valleys, is 7.15 mₑ. At the edge's own wavevector, the next band of its spin lies 1.14 eV lower. Among the states within 0.1 eV of the edge, that vertical distance falls to about 0.52 eV.", "The gap of these bands, 0.38 eV, is well under HSE06's, 1.56, so their edges may be other states than the real ones, or have other shapes.", "The magnetic cell is twice as large as the crystal's primitive cell. That folds the bands, so the next band can be the same one, brought from another wavevector.", "The remaining notes are on the crystal's structure and ground state.", "The ground state's moments on plutonium are the spins alone, without the orbital moments that spin–orbit coupling brings. The real moments on plutonium, and their order, may be quite different, or they may vanish."]}, "run_times": {"this_property": ["r²SCAN single point with band energies, 7 runs (18 atoms, 216 k-points, spin-polarised): from 38 s (bands at 2 k-points) to 2.1 min (bands at 274 k-points) on 16 vCPUs (Intel Xeon), summing to 9.3 min.", "BoltzTraP2, band interpolation and Boltzmann transport (18 atoms, 6 bands, 688 irreducible k-points): 25 s on 4 vCPUs (AMD EPYC).", "Together these used 2.5 vCPU-hours."]}}